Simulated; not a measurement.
{"formula": "TmBi", "space_group": "Fm-3m", "property": "orbital make-up of the electronic states", "method": {"name": "r²SCAN+rVV10, with Löwdin's projections of the states", "program": "our DFT code", "known_error": "In our tests on 61 crystals, our DFT code and VASP agreed within 0.05 eV on a centre and 1 point on a share nine times in ten, but another choice of orbitals often changes a share by 10 to 60% of itself, and typically moves a centre by 0.1 eV, or by 0.3 for an early metal's d and 0.7 for a metal's p."}, "notes": ["Our DFT code projects the states on free atoms' orbitals, made orthogonal by Löwdin's method, and our own script averages over energy, so counts and shares are approximate.", "A shell's centre is the mean energy of the middle 80% of its filled states, over all its element's atoms, and its marks are the means around their 10% and 90% points. Its count includes its share of the bonds, so a formally empty shell has one too.", "Energies are from the Fermi level, and states are counted down to −17 eV. A shell may have gaps between its marks, so its centre is a mean and needn't be a level. Weight in a distant band can pull a mark far out, and the centre too.", "Densities of states are of both spins, and are converged to about 5%, except beside narrow peaks and in dips. Those at the Fermi level are averaged over about 0.1 eV, so beside a steep edge they take in its tail.", "The rest of the states lies in shells that aren't named, such as most elements' outer s, or in no orbital, as between the atoms. Most metals' empty p shells aren't projected on, so their neighbours' counts and shares take in part of that weight.", "The d shell of Tm is wide enough to take in part of the neighbours' states, so its weight in the filled states and at the Fermi level can be too high.", "These states are calculated without spin–orbit coupling, which would split Bi 6p.", "The remaining notes are on the crystal's structure and ground state.", "Tm is calculated as trivalent, with its 4f electrons held in the core, so their moment and levels are left out. Its PAW file is pslibrary's, regenerated with an added f projector that was set by agreement with VASP.", "The ground state's values with spin–orbit coupling are our DFT code's without it, plus the changes that VASP finds in r²SCAN, since our DFT code can't add it with our PAW files that hold 4f electrons in the core."], "structure": {"cell": {"a": 6.195}, "sites": [["Tm", "4a", 0, 0, 0], ["Bi", "4b", 0.5, 0.5, 0.5]], "relaxed_in": "r²SCAN+rVV10", "starting_structure": "a calculated one from the Materials Project"}, "values": {"filled_shells": {"Tm 5d": {"electrons_per_atom": 2.0, "centre_eV": null, "lower_mark_eV": null, "upper_mark_eV": -1.2}, "Bi 6s": {"electrons_per_atom": 1.6, "centre_eV": -11.02, "lower_mark_eV": -11.5, "upper_mark_eV": -10.2}, "Bi 6p": {"electrons_per_atom": 3.9, "centre_eV": -2.51, "lower_mark_eV": -4.1, "upper_mark_eV": -1.3}}, "states_at_the_fermi_level_per_eV_per_atom": 0.11, "mean_states_per_eV_per_atom_in_ranges_from_the_fermi_level": {"−1.5 to 0 eV": 0.31, "−0.3 to 0 eV": 0.1, "0 to 0.3 eV": 0.13, "0 to 1.5 eV": 0.29}, "shares_at_the_fermi_level_percent": {"Tm 5d": 63, "Bi 6p": 34, "the rest": 3}, "states_at_the_fermi_level_per_eV_per_atom_of_its_element": {"Tm 5d": 0.14, "Bi 6s": 0.001, "Bi 6p": 0.078}}, "ground_state": {"method": "r²SCAN+rVV10", "program": "our DFT code", "energy_above_hull_meV_per_atom": 0, "magnetic_order_without_4f_moments": "none"}, "notes_on_the_results": {"notes": ["Part of Tm 5d lies far down, among the s bands, which pull its lower mark down to −8.9 eV, and can pull its centre too, which comes out at −2.73 eV, so neither is given as a value.", "Within 1.5 eV of the Fermi level the density of states, per eV and atom and averaged over about 0.1 eV, is highest (0.87) at the lower end of that range. Within 1.5 eV of the Fermi level it is lowest (0.093) at −0.30 eV."]}, "run_times": {"this_property": ["Our DFT code, r²SCAN+rVV10 single point with density of states (2 atoms, 10×10×10 k-mesh, 18×18×18 k-mesh for the density of states): 10 s on 4 vCPUs (AMD EPYC)."]}}